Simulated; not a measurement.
{"formula": "RbTh2(PO4)3", "space_group": "C2/c", "property": "Bader charges", "method": {"name": "r²SCAN, with Bader's analysis of the density", "program": "our DFT code", "known_error": "In our tests on over 100 crystals, our DFT code's and VASP's mean charges of an element differed by 0.01 e in the median, and by about 0.3 e at most, in perchlorates, where our DFT code's match a calculation with all the electrons."}, "notes": ["A Bader charge is not an oxidation state: in a salt it's usually smaller, and in an alloy it also counts how the atoms share the space.", "Our own script averages the atoms' charges, and gives any maximum of the density on a bond between two like atoms of a non-metal or metalloid to those atoms.", "The values leave out spin–orbit coupling.", "The remaining notes are on the crystal's structure and ground state.", "The gap in r²SCAN is typically 20 to 30% too narrow, by our tests."], "values": {"mean_charges_e": {"Rb": 0.9, "Th": 2.95, "P": 3.87, "O": -1.54}, "mean_basin_volumes_Å3": {"Rb": 25.3, "Th": 16.9, "P": 2.8, "O": 14.9}}, "structure": {"cell": {"a": 17.826, "b": 6.913, "c": 8.164, "beta": 102.45}, "sites": [["Rb", "4e", 0, 0.0947, 0.25], ["Th", "8f", 0.1542, 0.4067, 0.0331], ["P", "4e", 0, 0.5957, 0.25], ["P", "8f", 0.1915, 0.0899, 0.6822], ["O", "8f", 0.0264, 0.2841, 0.9099], ["O", "8f", 0.0715, 0.47, 0.2443], ["O", "8f", 0.1444, 0.0953, 0.1517], ["O", "8f", 0.1547, 0.2546, 0.5697], ["O", "8f", 0.2035, 0.1518, 0.8701], ["O", "8f", 0.224, 0.4496, 0.3302]], "relaxed_in": "r²SCAN", "starting_structure": "a calculated one from the Materials Project"}, "ground_state": {"method": "r²SCAN", "program": "our DFT code", "energy_above_hull_meV_per_atom": 0, "magnetic_order": "none"}, "run_times": {"this_property": ["Our DFT code, r²SCAN single point with Bader charges (36 atoms, 100 k-points): 32 s on 16 vCPUs (AMD EPYC)."]}}